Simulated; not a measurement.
{"formula": "AcHg2Al2", "space_group": "P4/nmm", "property": "relaxed structure and formation energy", "method": {"name": "r²SCAN", "program": "our DFT code", "known_error": "On alloys and other crystals with few anions or none in our tests, it missed measured formation enthalpies by 0.05 eV per atom and volumes by 1.5% on average."}, "notes": ["A learned potential took the relaxation's first steps, and DFT finished it. No distortion of lower symmetry was looked for, except any that an order of spins or orbitals brings, so the crystal may be unstable against one.", "The values with spin–orbit coupling rest on a further run, with no atom moved. All the others leave it out. In our tests on six compounds, our DFT code and VASP differed by 0.01 eV per atom on average in the coupling's effect on the formation energy.", "The hull is built from a list of measured and predicted phases of these elements, in the same method. Most of those were relaxed by a learned potential and then loosely by DFT, which in a few left the potential's cell as it was.", "The states at the Fermi level are averaged over about 0.1 eV.", "A label such as Hg1 counts that element's sites, in the structure's order.", "Our list of phases has no other structure of this formula, so none was compared.", "Actinium has no stable isotope, so this crystal is radioactive."], "structure": {"origin_choice": 2, "cell": {"a": 4.611, "c": 11.153}, "sites": [["Ac", "2c", 0.25, 0.25, 0.2485], ["Hg", "2a", 0.75, 0.25, 0], ["Hg", "2c", 0.25, 0.25, 0.6315], ["Al", "2b", 0.75, 0.25, 0.5], ["Al", "2c", 0.25, 0.25, 0.8683]], "relaxed_in": "r²SCAN", "before_relaxation": {"source": "a calculated one from the Alexandria database", "space_group": "P4/nmm", "origin_choice": 2, "cell": {"a": 4.644, "c": 11.186}, "sites": [["Ac", "2c", 0.25, 0.25, 0.25], ["Hg", "2a", 0.75, 0.25, 0], ["Hg", "2c", 0.25, 0.25, 0.6314], ["Al", "2b", 0.75, 0.25, 0.5], ["Al", "2c", 0.25, 0.25, 0.867]]}}, "values": {"formation_energy_eV_per_atom": -0.442, "energy_above_hull_meV_per_atom": 0, "cohesive_energy_eV_per_atom": 2.77, "band_gap_eV": 0.0, "states_at_fermi_level_per_eV_per_atom": 0.31, "unenhanced_sommerfeld_coefficient_mJ_per_K2_per_mol_of_atoms": 0.73, "density_g_per_cm3": 9.55, "volume_Å3_per_atom": 23.71, "magnetic_order": "none", "formation_energy_with_spin_orbit_eV_per_atom": -0.501, "band_gap_with_spin_orbit_eV": 0.0, "states_at_fermi_level_with_spin_orbit_per_eV_per_atom": 0.29, "dimensions_of_bonding": 3, "is_polar": false, "nearest_neighbours_Å": {"Hg–Al": 2.64, "Ac–Al": 3.51}, "neighbours": {"Ac": "8 Al (4 at 3.51 and 4 at 3.63 Å) and 8 Hg (4 at 3.52 and 4 at 3.60 Å)", "Hg1": "4 Al at 2.73 Å, 4 Hg at 3.26 Å and 4 Ac at 3.60 Å [distorted cuboctahedron]", "Hg2": "5 Al (1 at 2.64 and 4 at 2.73 Å) and 4 Ac at 3.52 Å", "Al1": "4 Hg at 2.73 Å, 4 Al at 3.26 Å and 4 Ac at 3.63 Å [distorted cuboctahedron]", "Al2": "5 Hg (1 at 2.64 and 4 at 2.73 Å) and 4 Ac at 3.51 Å"}, "lowest_mixture_of_other_formulas": [{"formula": "AcHgAl3", "space_group": "I4mm", "share_of_atoms": 0.667, "formation_energy_eV_per_atom": -0.42, "structure_is_by_analogy": true}, {"formula": "AcHg5", "space_group": "P2_1/m", "share_of_atoms": 0.2, "formation_energy_eV_per_atom": -0.357, "structure_is_from": "our own calculations"}, {"formula": "AcHg3", "space_group": "P6_3/mmc", "share_of_atoms": 0.133, "formation_energy_eV_per_atom": -0.489, "structure_is_from": "the Materials Project"}], "energy_above_that_mixture_meV_per_atom": -25}, "notes_on_the_results": {"notes": ["The formation energy is relative to fcc Ac, solid Hg and fcc Al.", "The relaxed crystal is itself among the listed phases, one from Alexandria.", "No lower state came from starting with parallel spins."]}, "run_times": {"relaxation_and_ground_state": ["The learned potential PET-MAD, first guess at the structure, which DFT may not use (10 atoms): 14 s on 4 vCPUs (AMD EPYC).", "Our DFT code, r²SCAN single point, 5 runs (10 atoms): from 18 s (128 k-points, light settings) to 55 s (128 k-points, spin-polarised, light settings) on 4 vCPUs (Intel Xeon), summing to 3.4 min.", "Our DFT code, r²SCAN relaxation, 2 runs (10 atoms): 32 s (192 k-points, 7 steps) and 51 s (384 k-points, 5 steps) on 16 vCPUs (Intel Xeon).", "Our DFT code, r²SCAN single point with band energies (10 atoms, 196 k-points, bands at 93 k-points): 19 s on 16 vCPUs (Intel Xeon).", "Our DFT code, r²SCAN single point with density of states (10 atoms, 147 k-points, 1,176-point k-mesh for the density of states): 14 s on 16 vCPUs (Intel Xeon).", "Our DFT code, r²SCAN+SOC single point with density of states (10 atoms, 147 k-points, 1,176-point k-mesh for the density of states): 2.5 min on 16 vCPUs (Intel Xeon).", "Together these used 85 vCPU-minutes."]}}